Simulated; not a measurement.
{"material": "PtAl2", "structure_type": "fluorite", "space_group": "Fm-3m (225)", "method": "Plane-wave PAW DFT, on a perfect, fully ordered crystal. r²SCAN, PBEsol and RPBE each relaxed it at 0 K within its space group, and searched its primitive cell for a lower electronic or magnetic state. Each keeps its own lattice. The main method is r²SCAN, whose lattice and moments any further method takes, with no such search. Spin–orbit coupling is left out unless it's named. The linearised Boltzmann equation was solved with harmonic phonons and their couplings from density-functional perturbation theory. It leaves out thermal expansion, anharmonicity, defects, and scattering by other electrons or by spins. A mean resistivity is that of the mean conductivity. A mean free path is the Fermi surface's ρλ over the resistivity, unless it's weighted by the current.", "lab_check": "This method missed its lab check. At room temperature the main method differed from the measured phonon-limited resistivities of 10 compounds by a factor of 1.6 on average (7 too low). Studies of one compound can differ by 70%. It differed from 16 less certain values, most of which include defects' resistance, by a factor of 1.9 on average (15 too low).", "conventional_cell_by_method": {"r²SCAN": {"a_A": 5.9055}, "PBEsol": {"a_A": 5.8964}, "RPBE": {"a_A": 5.9806}}, "primitive_cell_in_r²SCAN": {"vectors_A": [[0.0, 2.9528, 2.9528], [2.9528, 0.0, 2.9528], [2.9528, 2.9528, 0.0]], "fractional_sites": [["Al", 0.25, 0.25, 0.25], ["Al", 0.75, 0.75, 0.75], ["Pt", 0.0, 0.0, 0.0]]}, "by_method": {"r²SCAN": {"resistivity_uohm_cm": {"295 K": 6.74, "373 K": 8.77, "673 K": 16.4}, "at_295_K": {"mean_free_path_nm": 12.1, "current_weighted_mean_free_path_nm": 13.6}, "on_the_0_K_Fermi_surface": {"electron_phonon_coupling": 0.428, "transport_coupling": 0.413, "log_mean_phonon_meV": 16.3, "squared_plasma_energy_eV2": 66.8}}, "PBEsol": {"resistivity_uohm_cm": {"295 K": 6.58, "373 K": 8.55, "673 K": 15.9}, "at_295_K": {"mean_free_path_nm": 12.4, "current_weighted_mean_free_path_nm": 13.8}, "on_the_0_K_Fermi_surface": {"electron_phonon_coupling": 0.401, "transport_coupling": 0.385, "log_mean_phonon_meV": 15.7, "squared_plasma_energy_eV2": 64.1}}, "RPBE": {"resistivity_uohm_cm": {"295 K": 7.21, "373 K": 9.35, "673 K": 17.4}, "at_295_K": {"mean_free_path_nm": 11.6, "current_weighted_mean_free_path_nm": 12.9}, "on_the_0_K_Fermi_surface": {"electron_phonon_coupling": 0.423, "transport_coupling": 0.403, "log_mean_phonon_meV": 15.4, "squared_plasma_energy_eV2": 61.6}}, "r²SCAN with spin–orbit coupling": {"resistivity_uohm_cm": {"295 K": 7.62, "373 K": 9.93, "673 K": 18.6}, "at_295_K": {"mean_free_path_nm": 11.3, "current_weighted_mean_free_path_nm": 12.3}, "on_the_0_K_Fermi_surface": {"electron_phonon_coupling": 0.429, "transport_coupling": 0.415, "log_mean_phonon_meV": 16.5, "squared_plasma_energy_eV2": 59.4}}}, "mean_resistivity_at_295_K": {"range_across_methods_as_percent_of_their_mean": 15.0, "over_copper's_in_the_same_functional": {"r²SCAN": 4.06, "PBEsol": 4.06, "RPBE": 3.86, "r²SCAN with spin–orbit coupling": 4.6}}, "convergence_in_r²SCAN_at_295_K": {"meshes": {"electrons": [16, 16, 16], "phonons": [4, 4, 4], "scattering": [16, 16, 16]}, "compared_with": {"electrons": [24, 24, 24], "phonons": [6, 6, 6], "scattering": [24, 24, 24]}, "largest_change_of_the_resistivity_along_an_axis_percent": -0.1}, "run_times": ["r²SCAN relaxation of the crystal, with a search for lower electronic states, in the DFT code (3 atoms): 22 s on 16 vCPUs (AMD EPYC).", "PBEsol relaxation of the crystal, with a search for lower electronic states, in the DFT code (3 atoms): 20 s on 32 vCPUs (AMD EPYC).", "RPBE relaxation of the crystal, with a search for lower electronic states, in the DFT code (3 atoms): 20 s on 32 vCPUs (AMD EPYC).", "r²SCAN phonons and phonon-limited resistivity, in the DFT code, 3 runs (3 atoms): 177 to 749 s each on 32 vCPUs (AMD EPYC).", "PBEsol phonons and phonon-limited resistivity, in the DFT code, 2 runs (3 atoms): 111 to 141 s each on 32 vCPUs (AMD EPYC).", "RPBE phonons and phonon-limited resistivity, in the DFT code, 2 runs (3 atoms): 110 to 127 s each on 32 vCPUs (AMD EPYC).", "r²SCAN with spin–orbit coupling phonons and phonon-limited resistivity, in the DFT code, 2 runs (3 atoms): 602 to 849 s each on 32 vCPUs (AMD EPYC)."]}